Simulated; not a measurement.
{"formula": "CaMg2Al2N4", "space_group": "Cm", "property": "second-order optical susceptibility", "method": {"name": "r²SCAN perturbation theory to third order, for the electrons at low frequency with the ions held", "program": "The DFT code, with our own scripts for the figures over directions", "known_error": "In our tests on 17 crystals with gaps over 1.5 eV in r²SCAN, a main entry was typically 15% from the one measured with infrared light and at worst 3 times it, in NaNO₂, and small entries were far rougher."}, "notes": ["The response has local fields but no excitons, and keeps r²SCAN's own gap, which is about 2.9 eV on its k-mesh, though a mesh can miss the band edges.", "d is half of χ⁽²⁾, in Voigt's notation with x along a, y along b and z normal to both. Symmetry, and Kleinman's at low frequency, gives the entries that aren't listed, and all change sign in the inverted crystal.", "A powder's d is Kurtz and Perry's root mean square over orientations, which ignores phase matching. The largest d is a size, without its sign.", "The remaining notes are on the crystal's structure and ground state.", "The gap in r²SCAN is typically 20 to 30% too narrow, by our tests."], "caution": "The crystal's structure or ground state is in some doubt; see the notes after the results.", "values": {"powder_d_pm_per_V": 4.56, "largest_d_with_pump_and_harmonic_polarised_alike_pm_per_V": 7.91, "light_polarised_for_that_d": "at θ = 28° from z and φ = 180° from x", "d_pm_per_V": {"d33": 6.99, "d32": -4.79, "d31": 3.48, "d13": -0.93, "d11": -0.44, "d12": 0.37}, "refractive_indices_for_light_polarised": {"along b": 2.163, "along c": 2.17, "at θ = 46° from z and φ = 0° from x": 2.216}, "miller_ratio_pm_per_V": 0.085}, "structure": {"cell": {"a": 11.291, "b": 3.264, "c": 8.027, "beta": 133.36}, "sites": [["Ca", "2a", 0, 0, 0], ["Mg", "2a", 0.1978, 0, 0.8375], ["Mg", "2a", 0.6685, 0, 0.4817], ["Al", "2a", 0.412, 0, 0.6134], ["Al", "2a", 0.8458, 0, 0.2077], ["N", "2a", 0.2853, 0, 0.6865], ["N", "2a", 0.4304, 0, 0.1884], ["N", "2a", 0.6258, 0, 0.9077], ["N", "2a", 0.8577, 0, 0.4523]], "relaxed_in": "r²SCAN", "starting_structure": "a calculated one, made by putting other elements into a structure from the Materials Project or the Crystallography Open Database and relaxing it with the learned potential PET-OMat"}, "ground_state": {"method": "r²SCAN", "program": "dft", "energy_above_hull_meV_per_atom": 8, "magnetic_order": "none"}, "notes_on_the_results": {"notes": ["Miller's ratio is the powder's d over the cube of the mean linear susceptibility. The run bounds its own numerical error at 0.01 pm/V in an entry of d.", "The remaining notes are on the crystal's structure and ground state.", "The crystal lies 8 meV per atom above another structure of this formula, one from our own calculations in space group P4/m."]}, "run_times": {"this_property": ["r²SCAN DFPT Raman tensors and χ⁽²⁾ with their ground state (9 atoms, 147 k-points, 324-point k-mesh for the density and further k-points of its own for the field's response): 50 s on 16 vCPUs (AMD EPYC)."]}}